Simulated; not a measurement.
{"formula": "PbZrO3", "space_group": "Pnma", "property": "refractive index and optical absorption", "method": {"name": "r²SCAN by independent particles, moved to HSE06's gap, without excitons, local fields, phonons or spin–orbit coupling", "program": "dft", "known_error": "In our tests on 54 crystals with direct gaps over 1.2 eV, it missed the refractive index measured below the gap by 3% on average, while Abbe numbers were about a quarter too high, and absorption near the edge was often only half the measured."}, "notes": ["If p, d or f levels of Pb form a band edge, spin–orbit coupling mixes them, which can shrink the spread between polarisations.", "The onsets share the error of HSE06's gap. In our tests on 56 compounds of Tl, Pb or Bi, HSE06 without spin–orbit coupling missed the measured gap by 0.5 eV on average, and was usually too wide.", "The remaining notes are on the crystal's structure and ground state.", "The gap in r²SCAN is typically 20 to 30% too narrow, by our tests.", "With spin–orbit coupling a gap in r²SCAN is usually too narrow, so it needn't be nearer the real one than the gap without."], "caution": "Some of these results are doubtful; see the notes after them.", "values": {"refractive_index_at_long_wavelengths": 2.37, "electronic_permittivity": 5.62, "refractive_index_at_589_nm": 2.46, "refractive_index_at_589_nm_by_polarisation": {"along a": 2.45, "along b": 2.47, "along c": 2.47}, "birefringence_at_long_wavelengths": 0.024, "birefringence_at_589_nm": 0.026, "abbe_number": 21, "onset_of_direct_absorption_at_1_per_μm_eV": 3.78, "onset_above_band_gap_eV": 0.09, "onset_of_direct_absorption_at_10_per_μm_eV": 4.48, "direct_absorption_at_589_nm_per_μm": 0, "efficiency_of_an_ideal_solar_cell_0.5_μm_thick_by_direct_absorption_percent": 0.3}, "measured": ["Measured on PbZrO3 (Pbam): electronic permittivity 4.8.", "Measured on PbZrO3 (Pbam): refractive index 2.16 (at 589 nm, least principal value).", "Measured on PbZrO3 (Pbam): refractive index 2.18 (at 589 nm, middle principal value).", "Measured on PbZrO3 (Pbam): refractive index 2.2 (at 589 nm, greatest principal value)."], "structure": {"cell": {"a": 5.853, "b": 8.255, "c": 5.847}, "sites": [["Pb", "4c", 0.0132, 0.25, 0.4924], ["Zr", "4a", 0, 0, 0], ["O", "4c", 0.4916, 0.25, 0.5703], ["O", "8d", 0.2177, 0.5379, 0.7173]], "relaxed_in": "r²SCAN", "starting_structure": "a calculated one from the Materials Project"}, "ground_state": {"method": "r²SCAN", "program": "dft", "energy_above_hull_meV_per_atom": 46, "magnetic_order": "none"}, "notes_on_the_results": {"notes": ["Every transition is moved up by 0.59 eV, which makes the least direct gap 3.72 eV, as in HSE06. The band gap in HSE06 is 3.69 eV, and without phonons nothing is absorbed between the two.", "The transition across r²SCAN's least direct gap, at Γ, is allowed: its Kane energy 2|p|²/m is 2.61 eV, as a mean over polarisations (0.00 along a, 7.8 along b and 0.00 along c).", "Some polarisation reaches 1 per μm at 3.72 eV, and at 3.98 eV all of them do, a spread of 0.25 eV. By axis, it is first reached at 3.98 eV along a, 3.72 eV along b and 3.98 eV along c.", "Up to 11 eV, the mean ε₂, smoothed, has peaks of 10 at 6.4 eV, 10 at 7.6 eV and 4.2 at 10.4 eV.", "Spin–orbit coupling, which is left out, narrows the least direct gap by 0.33 eV, and may move the onsets by as much.", "The remaining notes are on the crystal's structure and ground state.", "Another structure of this formula, a measured one (COD 2003071) in space group Pbam, lies 12 meV per atom below the crystal."]}, "run_times": {"this_property": ["HSE06 single point with band energies (20 atoms, 24 k-points, bands at 3 k-points): 20 s on 16 vCPUs (AMD EPYC).", "r²SCAN single point with independent-particle optics, 2 runs (20 atoms, 72 k-points): 19 s (1 k-point for the optics, 52 empty bands) and 8.7 min (81 empty bands) on 4 vCPUs (AMD EPYC).", "Together these used 41 vCPU-minutes."]}}